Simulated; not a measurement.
{"formula": "CrAlB", "space_group": "Cmcm", "property": "optical response and colour of a metal", "method": {"name": "r²SCAN", "program": "dft", "known_error": "In our tests on 21 metals, its reflectance near 633 nm missed the measured one by 4 percentage points in the median, but by 19 to 28 in copper, TiN and AuAl₂, and in an earlier test by 38 in VN."}, "notes": ["The spectrum is that of independent particles, without local fields or spin–orbit coupling. The free electrons' damping isn't calculated, but taken as 0.1 eV. The transitions between bands are smeared by 0.1 eV, and their lifetimes, which would smooth peaks and dips, are left out.", "A reflectance is a flat surface's at normal incidence, and the colour is that of its mirror reflection in daylight. They and ε are means over polarisations. The film is free-standing and has that mean ε, and the sunlight is AM1.5G. The sphere is far smaller than the wavelength, and a value for a range is a mean over photon energy. The dip is the lowest clear local minimum from 390 to 750 nm, and its place is only rough.", "The lowest plasmon is taken as the first energy at which ε₁ rises through zero with an ε₂ under 2, or under 5 if that zero is sharp. The strongest peak of energy loss can lie far higher. Over 8 eV ε₁ often grazes zero, so the plasmon can be many eV wide, and another zero could have counted. Its energy hasn't been tested against measurement.", "The remaining notes are on the crystal's structure and ground state.", "r²SCAN puts the magnetic metals Cr, Fe and Co too low in energy beside many of their compounds, so one that has been made can seem unstable, most of all where that element is among its competing phases."], "structure": {"cell": {"a": 2.983, "b": 13.81, "c": 2.947}, "sites": [["Cr", "4c", 0, 0.084, 0.25], ["Al", "4c", 0, 0.3085, 0.25], ["B", "4c", 0, 0.4673, 0.25]], "relaxed_in": "r²SCAN", "starting_structure": "a calculated one, made by putting other elements into a structure from the Materials Project or the Crystallography Open Database and relaxing it with the learned potential PET-OMat"}, "values": {"unscreened_plasma_energy_of_free_electrons_eV": 1.99, "least_unscreened_plasma_energy_over_polarisations_eV": 1.24, "polarisation_of_plasmon_and_onset": "along a", "lowest_plasmon_eV": 22.04, "interband_onset_eV": null, "reflectance_percent": {"450 nm": 46, "550 nm": 50, "633 nm": 52, "650 nm": 52}, "permittivity_at_633_nm": {"ε1": 15, "ε2": 24}, "dip_in_reflectance": {"wavelength_nm": 450, "reflectance_percent": 46}, "interband_ε2": {"0.5 eV": 13, "0.75 eV": 15, "1 eV": 13, "1.25 eV": 13, "1.5 eV": 19, "2 eV": 24, "3 eV": 19, "5 eV": 14}, "colour_CIELAB": {"L*": 76, "a*": 1, "b*": 4, "C*": 4}, "sunlight_absorbed_by_an_opaque_piece_percent": 50, "daylight_through_a_10_nm_film_percent": 20, "width_of_hyperbolic_range_eV": 0.0, "absorption_of_a_small_sphere_in_water_um2_per_um3": {"400 to 700 nm": 7.9, "700 to 1350 nm": 2.4}, "mean_interband_ε2_from_800_to_2500_nm": 14}, "ground_state": {"method": "r²SCAN", "program": "dft", "energy_above_hull_meV_per_atom": 1, "magnetic_order": "none"}, "notes_on_the_results": {"notes": ["The free electrons' plasma energy is 1.99 eV (2.6 along a, 1.2 along b and 1.9 along c). The plasmon is given for light polarised along a, where the crystal conducts best. That polarisation's ε₁ first rises through zero at 0.45 eV, but with an ε₂ of 24 that is too damped to count as a plasmon. The lowest zero that is sharp, or has little loss, is the plasmon at 22.04 eV.", "Up to 8 eV, the mean ε₂ of the transitions between bands has local peaks of 26 at 1.8 eV and 27 at 3.4 eV. For light polarised along a, the ε₂ of the transitions between bands is already over 1 at 0.3 eV, the lowest energy that is looked at, so no onset is given. A clear window, in which it stays under 1 just above the plasmon, is looked for only where the plasmon lies under 5 eV.", "The absorption of a small sphere of it in water has no strong, clear peak between 0.5 and 5 eV, but rises to 38 μm² per μm³ by 5 eV. The sphere's plasmon needs ε₁ near −3.5 and a small ε₂.", "From 3.52 eV to 4.22 eV, ε₁ is negative for one polarisation and positive for another, and that is the widest of several such stretches. But to count as hyperbolic it has to be larger in size than ε₂ in both, and no such range is 0.05 eV wide. Within that stretch it comes nearest at 4.04 eV, where ε is −3.0 + 18i along a, 6.4 + 18i along b and 0.73 + 16i along c."]}, "run_times": {"this_property": ["r²SCAN single point with independent-particle optics (6 atoms, 1,056 k-points, 528-point k-mesh for the optics, 53 bands, k·p interpolation between the k-points): 40 s on 4 vCPUs (AMD EPYC)."]}}